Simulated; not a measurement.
{"formula": "SeCl4", "space_group": "C2/c", "property": "relaxed structure and ground state", "method": {"name": "optB86b-vdW", "program": "VASP 6.6.1", "in_general": "The crystal is relaxed with density functional theory in VASP, a plane-wave PAW code, using optB86b-vdW, a nonlocal van der Waals functional, with spin. DFT starts from a learned potential's guess (PET-MAD or PET-OMat) where that lies near the starting structure, and from the starting structure too where the guess goes far. A few collinear magnetic orders are tried wherever a moment survives, and the relaxation keeps the starting symmetry unless such an order lowers it. All this is at 0 K, for perfectly ordered crystals, without zero-point energy, spin–orbit coupling or a Hubbard U. VASP gives the energies, forces and stresses, and our own optimiser moves the atoms and the cell, with the stress corrected for the finite cutoff."}, "structure": {"cell": {"a": 16.266, "b": 9.996, "c": 14.584, "beta": 116.73}, "sites": [["Se", "8f", 0.0013, 0.2314, 0.3916], ["Se", "8f", 0.1412, 0.4781, 0.8194], ["Cl", "8f", 0.0006, 0.494, 0.8749], ["Cl", "8f", 0.0004, 0.0091, 0.3754], ["Cl", "8f", 0.1115, 0.2452, 0.0628], ["Cl", "8f", 0.1169, 0.2441, 0.5486], ["Cl", "8f", 0.1281, 0.2542, 0.8099], ["Cl", "8f", 0.129, 0.248, 0.3144], ["Cl", "8f", 0.2415, 0.494, 0.7545], ["Cl", "8f", 0.2425, 0.485, 0.9853]], "relaxed_in": "optB86b-vdW", "starting_structure": "a measured one from the Crystallography Open Database", "before_relaxation": {"space_group": "C2/c", "cell": {"a": 16.548, "b": 9.81, "c": 15.029, "beta": 116.95}, "sites": [["Se", "8f", 0.0031, 0.2327, 0.3896], ["Se", "8f", 0.1404, 0.4714, 0.8175], ["Cl", "8f", 0.0012, 0.486, 0.8734], ["Cl", "8f", 0.0019, 0.0126, 0.3757], ["Cl", "8f", 0.1036, 0.2456, 0.0665], ["Cl", "8f", 0.114, 0.2448, 0.5376], ["Cl", "8f", 0.1299, 0.2492, 0.8092], ["Cl", "8f", 0.1309, 0.2475, 0.3143], ["Cl", "8f", 0.2363, 0.4841, 0.7573], ["Cl", "8f", 0.239, 0.4748, 0.9737]]}}, "values": {"volume_Å3_per_atom": 26.47, "density_g_per_cm3": 2.77, "formation_energy_eV_per_atom": -0.551, "band_gap_eV": 2.77, "least_direct_gap_eV": 2.8, "magnetic_order": "none"}, "measured": ["Measured at an unlisted temperature: a = 16.548 Å, b = 9.810 Å, c = 15.029 Å and β = 116.95° (Zeitschrift für Naturforschung B 36, 1516, 1981; COD 7221331). The relaxed volume is 2.6% smaller. In the measured cell, the relaxed fractional coordinates put every atom within 0.19 Å of its measured place. One Se atom's 3 nearest Cl in the measured crystal lie at a mean of 2.16 Å, and in the relaxed one the same atoms lie at a mean of 2.22 Å. Either the calculation or the measurement may be at fault, since published coordinates are often much less sure than the cell."], "notes_on_the_results": {"notes": ["Relaxed SeCl₄: space group C2/c, 40 atoms in the primitive cell, 26.47 Å³ per atom, 2.77 g/cm³", "Neighbours: Se1 and Se2 have 6 Cl (3 at 2.22 to 2.25 and 3 at 2.74 to 2.80 Å) [SeCl₃ trigonal pyramid]. Cl1 and Cl6 have 3 Se at 2.74 to 2.80 Å. Cl2, Cl3, Cl4, Cl5, Cl7 and Cl8 have 1 Se at 2.22 to 2.25 Å.", "The strongest bonds, judged by their lengths, form separate Se₄Cl₁₆ groups, and the shortest contact between those is Cl–Cl at 3.54 Å.", "Formation energy: −0.551 eV per atom, from trigonal Se (space group P3_121) and Cl₂ molecules.", "Magnetism: no moments survive from a start with parallel spins.", "Band gap (optB86b-vdW): 2.77 eV, indirect, from a point near k = (0.78, 0.05, −0.67) to the zone-boundary point k = (0.5, 0.5, 0). The least direct gap is 2.80 eV, at a point near k = (0, 0.5, 0). Here k is in the reciprocal axes of the conventional cell."]}, "run_times": {"this_calculation": ["The learned potential PET-MAD, first guess at the structure, which DFT may not use (40 atoms): 12 s on 4 vCPUs (AMD EPYC).", "VASP, optB86b-vdW single point (40 atoms, 9 k-points, spin-polarised, light settings): 3.0 min on 32 vCPUs (Intel Xeon).", "The learned potential PET-OMat, finite-difference Hessian to precondition DFT's relaxation, 2 runs (40 atoms): 13 s each on 4 vCPUs (AMD EPYC).", "VASP, optB86b-vdW relaxation, 2 runs (40 atoms): 11 min (24 k-points, 3 steps) and 14 min (9 k-points, 7 steps) on 32 vCPUs (Intel Xeon).", "VASP, optB86b-vdW single point with band energies (40 atoms, 15 k-points, bands at 113 k-points): 15 min on 32 vCPUs (Intel Xeon).", "Together these used 23 vCPU-hours."]}}